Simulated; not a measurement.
{"formula": "Ba(N3)Cl", "space_group": "P2_1/m", "property": "phonon spectrum", "method": {"name": "harmonic phonons by finite displacements in r²SCAN", "program": "The DFT code for the forces and phonopy 4.13 for the interpolation, with our own scripts for the force constants and sums", "known_error": "In our tests of r²SCAN on insulators without moments, the highest optical frequency at Γ, without any longitudinal shift, was typically 1.3% from the measured one (91 crystals) and the entropy at 298 K 1.2% (62), with nine in ten within about 6 and 4%, but one soft polar mode was 30% too low."}, "notes": ["The force constants are from frozen waves at 18 distinct wavevectors, on a superlattice that is at least 17 Å across.", "The LO–TO splitting is from Born charges and ε∞ found by perturbation theory with r²SCAN.", "The optical frequencies at Γ are without the shift of the longitudinal modes.", "The sums over the modes are given whether or not the crystal survives to each temperature, and leave out anharmonicity and thermal expansion.", "An instability between the calculated wavevectors could be missed, as could a weak one to a uniform strain.", "The Debye temperature is that of a Debye spectrum with the same mean frequency, and can lie far from the usual one, which rests on the sound waves.", "The dispersion's lines are in the reciprocal axes of the conventional cell, and run from Γ up to the wave that doubles the primitive cell. A point with * is interpolated, which is least sure for the lowest branches, and can make a real mode imaginary. At ζ = 0 the longitudinal modes have their shift for that direction.", "Wavevectors q are in the reciprocal axes of the conventional cell.", "The remaining notes are on the crystal's structure and ground state.", "r²SCAN makes azides too stable beside N₂. So an azide can seem stable though the real one would release energy by giving off N₂.", "The gap in r²SCAN is typically 20 to 30% too narrow, by our tests."], "structure": {"cell": {"a": 5.6, "b": 4.519, "c": 7.838, "beta": 101.45}, "sites": [["Ba", "2e", 0.1842, 0.25, 0.2625], ["N", "2e", 0.1388, 0.25, 0.8788], ["N", "2e", 0.3457, 0.25, 0.8669], ["N", "2e", 0.5507, 0.25, 0.8572], ["Cl", "2e", 0.7373, 0.25, 0.4467]], "relaxed_in": "r²SCAN", "starting_structure": "a calculated one from the Materials Project"}, "values": {"has_imaginary_modes": false, "highest_frequency_cm-1": 2208, "optical_frequencies_at_gamma_cm-1": [63, 68, 113, 115, 127, 130, 140, 145, 147, 150, 151, 167, 178, 180, 183, 201, 202, 204, 212, 650, 652, 659, 662, 1385, 1385, 2129, 2142], "highest_longitudinal_frequency_at_gamma_cm-1": 2208, "frequencies_at_zone_boundary_cm-1": {"q = (0, 0, 1/2)": [35, 47, 49, 51, 72, 81, 121, 127, 128, 145, 146, 151, 161, 162, 170, 176, 188, 192, 200, 204, 207, 227, 652, 652, 659, 662, 1385, 1385, 2130, 2142], "q = (1/2, 0, 1/2)": [55, 59, 68, 69, 108, 114, 118, 120, 133, 135, 153, 157, 165, 165, 169, 169, 178, 186, 197, 210, 213, 224, 649, 652, 659, 662, 1384, 1384, 2138, 2202], "q = (1/2, 0, 0)": [60, 62, 65, 70, 106, 112, 121, 126, 134, 142, 148, 152, 156, 167, 168, 170, 178, 188, 198, 210, 212, 223, 649, 652, 659, 662, 1384, 1384, 2145, 2204], "q = (0, 1/2, 1/2)": [63, 63, 69, 69, 108, 108, 118, 118, 130, 130, 142, 142, 164, 164, 169, 169, 192, 192, 200, 200, 209, 209, 650, 650, 664, 664, 1385, 1385, 2133, 2133], "q = (0, 1/2, 0)": [66, 66, 74, 74, 104, 104, 118, 118, 131, 131, 140, 140, 163, 163, 169, 169, 192, 192, 200, 200, 210, 210, 650, 650, 664, 664, 1385, 1385, 2133, 2133], "q = (1/2, 1/2, 1/2)": [68, 68, 83, 83, 97, 97, 114, 114, 129, 129, 148, 148, 155, 155, 174, 174, 184, 184, 192, 192, 239, 239, 649, 649, 663, 663, 1384, 1384, 2140, 2140], "q = (1/2, 1/2, 0)": [71, 71, 79, 79, 105, 105, 114, 114, 126, 126, 142, 142, 155, 155, 174, 174, 185, 185, 195, 195, 239, 239, 649, 649, 663, 663, 1384, 1384, 2141, 2141]}, "dispersion_cm-1": {"(ζ, 0, 0)": {"ζ = 0": [0, 0, 0, 63, 68, 113, 123, 127, 132, 140, 145, 147, 150, 167, 178, 180, 181, 201, 202, 204, 208, 222, 650, 652, 659, 662, 1385, 1385, 2129, 2204], "ζ = 1/4*": [33, 37, 66, 69, 88, 102, 122, 127, 138, 141, 145, 147, 154, 164, 170, 174, 181, 199, 202, 208, 209, 222, 650, 652, 659, 663, 1384, 1385, 2137, 2203], "ζ = 1/2": [60, 62, 65, 70, 106, 112, 121, 126, 134, 142, 148, 152, 156, 167, 168, 170, 178, 188, 198, 210, 212, 223, 649, 652, 659, 662, 1384, 1384, 2145, 2204]}, "(0, ζ, 0)": {"ζ = 0": [0, 0, 0, 63, 68, 113, 115, 130, 136, 145, 147, 150, 151, 167, 178, 180, 183, 201, 202, 202, 208, 212, 650, 652, 662, 662, 1385, 1385, 2129, 2142], "ζ = 1/4": [42, 45, 66, 69, 93, 99, 110, 127, 128, 142, 145, 149, 156, 164, 166, 177, 192, 196, 199, 204, 206, 214, 649, 651, 663, 663, 1385, 1385, 2130, 2138], "ζ = 1/2": [66, 66, 74, 74, 104, 104, 118, 118, 131, 131, 140, 140, 163, 163, 169, 169, 192, 192, 200, 200, 210, 210, 650, 650, 664, 664, 1385, 1385, 2133, 2133]}, "(0, 0, ζ)": {"ζ = 0": [0, 0, 0, 63, 68, 113, 120, 127, 140, 145, 147, 149, 150, 166, 167, 178, 180, 200, 201, 202, 204, 228, 652, 652, 659, 662, 1385, 1385, 2129, 2143], "ζ = 1/4*": [21, 27, 40, 58, 64, 103, 120, 127, 132, 145, 147, 150, 156, 163, 170, 177, 182, 199, 201, 204, 204, 228, 652, 652, 659, 662, 1385, 1385, 2130, 2143], "ζ = 1/2": [35, 47, 49, 51, 72, 81, 121, 127, 128, 145, 146, 151, 161, 162, 170, 176, 188, 192, 200, 204, 207, 227, 652, 652, 659, 662, 1385, 1385, 2130, 2142]}}, "density_of_states": {"bin_width_cm-1": 200, "percent_of_modes": [63, 10, 0, 13, 0, 0, 7, 0, 0, 0, 6, 0]}, "mean_frequency_cm-1": 427, "mean_frequency_by_element_cm-1": {"Ba": 90, "N": 632, "Cl": 150}, "debye_temperature_of_the_mean_frequency_K": 820, "widest_gap_cm-1": 743, "branch_groups": [{"branches": 22, "range_cm-1": [0, 241], "kinetic_energy_percent": {"N": 45, "Ba": 27, "Cl": 27}}, {"branches": 2, "range_cm-1": [649, 652], "kinetic_energy_percent": {"N": 100}}, {"branches": 2, "range_cm-1": [659, 664], "kinetic_energy_percent": {"N": 100}}, {"branches": 2, "range_cm-1": [1383, 1385], "kinetic_energy_percent": {"N": 100}}, {"branches": 2, "range_cm-1": [2128, 2208], "kinetic_energy_percent": {"N": 100}}], "zero_point_energy_meV_per_atom": 79.5, "vibrational_free_energy_meV_per_atom": {"50 K": 79, "100 K": 76, "200 K": 60, "298 K": 35, "600 K": -76, "1000 K": -276}, "vibrational_entropy_J_per_K_mol_atoms": {"50 K": 3.1, "100 K": 9.8, "200 K": 20.4, "298 K": 27.7, "600 K": 42.1, "1000 K": 53.6}, "isochoric_heat_capacity_J_per_K_mol_atoms": {"50 K": 6.3, "100 K": 12.9, "200 K": 17.3, "298 K": 19.1, "600 K": 21.8, "1000 K": 23.3}, "isochoric_specific_heat_at_298_K_J_per_g_K": 0.446, "mean_on_site_force_constant_N_per_m": {"Ba": 77, "N": 691, "Cl": 50}, "rms_displacement_along_one_axis_at_298_K_Å": {"Ba": 0.105, "N": 0.127, "Cl": 0.121}, "rms_displacement_along_one_axis_at_0_K_Å": {"Ba": 0.04, "N": 0.07, "Cl": 0.059}, "rms_displacement_by_axis_at_298_K_Å": {"Ba": {"a": 0.102, "b": 0.103, "c": 0.11}, "N": {"a": 0.109, "b": 0.131, "c": 0.136}, "Cl": {"a": 0.111, "b": 0.127, "c": 0.122}}}, "ground_state": {"method": "r²SCAN", "program": "dft", "energy_above_hull_meV_per_atom": 20, "magnetic_order": "none"}, "notes_on_the_results": {"notes": ["The zone's boundary is listed only where a wave doubles the cell. The softest mode there has 72% of its kinetic energy on Ba and 20% on Cl, and moves the atoms mostly along a."]}, "run_times": {"this_property": ["r²SCAN single point, 83 runs: from 10 s (10 atoms, 64 k-points) to 30 s (20 atoms, 32 k-points) on 4 vCPUs (AMD EPYC), summing to 28 min.", "r²SCAN single point, 98 runs (40 atoms, 16 k-points): 10 to 20 s each on 16 vCPUs (AMD EPYC), summing to 25 min.", "r²SCAN DFPT permittivity and Born charges with their ground state (10 atoms, 48 k-points, further k-points of its own for the field's response): 10 s on 16 vCPUs (AMD EPYC).", "phonopy, phonon spectrum and thermal properties from given force constants (10 atoms): 3 s on 4 vCPUs (Intel Xeon).", "phonopy, phonon density of states from given force constants (10 atoms): 2 s on 4 vCPUs (Intel Xeon).", "phonopy, phonon dispersion from given force constants (10 atoms): 2 s on 4 vCPUs (Intel Xeon).", "Together these used 8.7 vCPU-hours."]}}